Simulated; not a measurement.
{"formula": "Y2Ni2O7", "space_group": "Fd-3m", "property": "Raman spectrum", "method": {"name": "harmonic modes at Γ, from force constants and Born charges by perturbation theory in r²SCAN+U, and Raman tensors by perturbation theory in r²SCAN, with Placzek's formula for a powder's areas at 532 nm and 300 K, off resonance", "program": "The DFT code, with our own scripts for the modes, their symmetries and their areas", "known_error": "In our tests on 40 insulators, half of 110 measured Raman lines were met within 1.4%, and nine in ten within 7%; the line of largest area was the one that is measured strongest in 8 of 10 crystals (whose spectra we took from memory), and no efficiency was set against a measured one."}, "notes": ["Strongest means of largest area. Widths aren't calculated, and a narrow line may stand taller.", "Only a few kinds of bond are examined in naming a mode's motion, so it may also stretch others.", "The remaining notes are on the crystal's structure and ground state.", "In a compound of low-spin Fe, Co or Ni without moments, the gap in r²SCAN+U can be too wide as well as too narrow."], "caution": "Some of these results are doubtful; see the notes after them.", "values": {"lines_allowed_by_symmetry": 6, "strongest_line_cm-1": 633, "strongest_line_percent_of_area": 39, "strongest_line_efficiency_1e-9_per_cm_per_sr": 3900, "total_efficiency_1e-9_per_cm_per_sr": 9900, "lines": [{"frequency_cm-1": 350, "symmetry": "T2g", "area_percent_of_strongest": 70, "kinetic_energy_and_motion": "O 100%"}, {"frequency_cm-1": 426, "symmetry": "Eg", "area_percent_of_strongest": 22, "kinetic_energy_and_motion": "O 100%"}, {"frequency_cm-1": 474, "symmetry": "T2g", "area_percent_of_strongest": "<1", "kinetic_energy_and_motion": "O 100%"}, {"frequency_cm-1": 533, "symmetry": "A1g", "area_percent_of_strongest": 50, "kinetic_energy_and_motion": "O 100%"}, {"frequency_cm-1": 619, "symmetry": "T2g", "area_percent_of_strongest": 13, "kinetic_energy_and_motion": "O 100%"}, {"frequency_cm-1": 633, "symmetry": "T2g", "area_percent_of_strongest": 100, "kinetic_energy_and_motion": "O 100%; stretches Ni–O"}], "optical_modes_by_where_symmetry_allows_them": {"Raman": "A1g + Eg + 4T2g", "infrared": "7T1u", "neither Raman nor infrared": "3A2u + 3Eu + 2T1g + 4T2u"}, "mean_electronic_permittivity": 10.54}, "structure": {"origin_choice": 2, "cell": {"a": 9.81}, "sites": [["Y", "16c", 0, 0, 0], ["Ni", "16d", 0.5, 0.5, 0.5], ["O", "8a", 0.125, 0.125, 0.125], ["O", "48f", 0.4217, 0.125, 0.125]], "relaxed_in": "r²SCAN+U (U = 2.4 eV on Ni)", "starting_structure": "a calculated one from the Alexandria database"}, "ground_state": {"method": "r²SCAN+U", "program": "dft", "energy_above_hull_meV_per_atom": 66, "magnetic_order": "none"}, "notes_on_the_results": {"notes": ["The line at 350 cm⁻¹ is 70% as strong as the strongest, so the calculation's error could make them change places.", "For the three strongest lines, the sites with at least 15% of the kinetic energy are: O2 (93%) in the T2g line at 633 cm⁻¹; O2 (100%) in the T2g line at 350 cm⁻¹; O2 (100%) in the A1g line at 533 cm⁻¹. An element's sites are numbered in the structure's order.", "With a least direct gap of only 1.06 eV in r²SCAN, the Raman strengths are rough, and in our test a gap of 1.2 eV gave ZnO the wrong strongest line. They grow fast as a gap narrows, so any error in the gap shows in them, and a laser of 2.33 eV that is near the real gap, or above it, gives other strengths, by resonance.", "A separate calculation of its harmonic spectrum, by frozen waves, found no imaginary mode at its own wavevectors."]}, "run_times": {"this_property": ["r²SCAN+U DFPT Γ-point phonons, permittivity and Born charges with their ground state (22 atoms, 5×5×5 k-mesh, 8×8×8 k-mesh for the field's response in a reduced basis): 12 min on 16 vCPUs (AMD EPYC).", "r²SCAN DFPT Raman tensors and χ⁽²⁾ with their ground state (22 atoms, 4×4×4 k-mesh, further k-points of its own for the field's response): 61 s on 16 vCPUs (AMD EPYC).", "r²SCAN single point, 2 runs (22 atoms): 8 s (4×4×4 k-mesh) and 16 s (6×6×6 k-mesh) on 4 vCPUs (Intel Xeon).", "r²SCAN single point with band energies (22 atoms, 6×6×6 k-mesh, bands at 29 k-points): 7 s on 16 vCPUs (AMD EPYC).", "r²SCAN single point with band energies (22 atoms, 6×6×6 k-mesh, bands at 5 k-points): 13 s on 4 vCPUs (AMD EPYC).", "Together these used 3.6 vCPU-hours."]}}